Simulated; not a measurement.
{"formula": "Hf2Fe3Sn", "space_group": "P6_3/mmc", "property": "magnetic ground state among collinear orders", "method": {"name": "r²SCAN", "program": "dft", "known_error": "On metals of V to Ni other than oxides and halides in our tests, it told rightly whether a magnet has a net moment or is an antiferromagnet in 82 of 96, made strong magnets' net moments 14% too large on average, and gave moments to 13 of 22 that have no magnetic order. Its competing phases and elements may have used any of our builds. Put on one zero, their energies agreed within 0.13 meV per atom in nine of ten, but about one magnetic run in fifty ended in another state."}, "notes": ["The moments are spins alone, and a site's is that within a sphere whose radius is about 0.4 of its atom's shortest bond.", "The values with spin–orbit coupling rest on a further run, with no atom moved and the spins started along c. All the others leave it out.", "r²SCAN puts the magnetic metals Cr, Fe and Co too low in energy beside many of their compounds, so one that has been made can seem unstable, most of all where that element is among its competing phases.", "Plain r²SCAN's moments in the antiferromagnetic metals that we tested were about right where the measured ones are large, but 1 to 2 μB too high where those are about 2 μB or less. Plain r²SCAN also gives moments, small or large, to many metals that have no magnetic order."], "caution": "Some of these results are doubtful; see the notes after them.", "structure": {"cell": {"a": 5.142, "c": 8.403}, "sites": [["Hf", "4f", "1/3", "2/3", 0.0659], ["Fe", "6h", 0.8216, 0.6432, 0.25], ["Sn", "2a", 0, 0, 0]], "relaxed_in": "r²SCAN", "starting_structure": "a calculated one from the Alexandria database"}, "values": {"magnetic_order": "antiferromagnetic", "kind_of_order_is_decided_in_this_method": false, "net_moment_μB_per_formula_unit": 0.0, "site_moments_μB": {"Hf": [0.54, -0.54, 0.18, -0.18], "Fe": [2.42, -2.42]}, "with_spin_orbit": {"sizes_of_spin_moments_μB": {"Hf": {"from": 0.18, "to": 0.54}, "Fe": 2.42}}, "without_it_on_the_same_k_points": {"sizes_of_spin_moments_μB": {"Hf": {"from": 0.18, "to": 0.54}, "Fe": 2.42}}, "list_of_orders": [{"order": "parallel spins on Fe with Hf opposed", "energy_meV_per_magnetic_atom": 0}, {"order": "the ground state's order (spins opposed in none of the Fe–Fe pairs at 2.40 Å, none at 2.71 Å and half at 4.52 Å)", "energy_meV_per_magnetic_atom": 3.0}, {"order": "spins opposed in none of the Fe–Fe pairs at 2.40 Å, none at 2.71 Å and all at 4.52 Å", "energy_meV_per_magnetic_atom": 8.0}, {"order": "spins opposed in none of the Fe–Fe pairs at 2.40 Å, 2/3 at 2.71 Å and 2/3 at 4.52 Å", "energy_meV_per_magnetic_atom": 90}]}, "ground_state": {"method": "r²SCAN", "program": "dft", "energy_above_hull_meV_per_atom": 36}, "notes_on_the_results": {"notes": ["By their coarse meshes of k-points, the list's energies can be several meV off.", "The magnetic order is undecided, since the lowest states are too close to rank with confidence. One of them has a net moment of 4.8 μB per formula unit, and the values are for another. Spins are parallel out to 4.46 Å, and opposed in half of the Fe–Fe pairs at 4.49 Å and in half at 5.09 Å. The spins form (001) layers 4.2 Å apart, two up and two down.", "This is the lowest state found from 22 collinear starts. The list's distances and energies, per Fe, are from rougher runs with fewer k-points, on the structure relaxed from parallel spins. With the two compared states relaxed and with the full k-points, this state lies 0.7 meV per Fe below the state whose large Fe spins are parallel. The list leaves out further states, from +95 up.", "In its magnetic order, a distortion shifts atoms by up to 0.01 Å, which is averaged out in the structure that is given."]}}